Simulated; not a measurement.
{"formula": "Gd4GaSbS9", "space_group": "Aea2", "property": "relaxed structure and ground state", "method": {"name": "r²SCAN+D4", "program": "dft", "in_general": "The crystal is relaxed with density functional theory in a plane-wave PAW code, using r²SCAN+D4, with spin. That is r²SCAN, a meta-GGA functional, with the D4 correction for dispersion forces. DFT starts from a learned potential's guess (PET-MAD or PET-OMat) where that lies near the starting structure, and from the starting structure too where the guess goes far. A few collinear magnetic orders are tried wherever a moment survives, and the relaxation keeps the starting symmetry unless such an order lowers it. All this is at 0 K, for perfectly ordered crystals, without zero-point energy, spin–orbit coupling or a Hubbard U. D4 adds an attraction between pairs of atoms, whose strength goes by their elements, their numbers of neighbours and their estimated charges, and a term for triples. For many elements the pairs' strength can change abruptly with the number of neighbours, which put steps of up to 40 meV per atom in the energies of their measured crystals as we scaled the cells. Such steps turned up with Be, Na, Mg, K, Ca, Cr, Mn, Fe, Co, Ni, Rb, Sr, Tc, Ru, Pd, In, Sn, Cs, Ba, Eu, Re, Os, Tl and Pb, though seldom with some of them. Smaller ones, of up to about 7 meV per atom, also turned up with some of the other elements, most often Mo and W."}, "values": {"volume_Å3_per_atom": 22.21, "density_g_per_cm3": 5.53, "formation_energy_eV_per_atom": -1.808, "band_gap_eV": 2.48, "least_direct_gap_eV": 2.55, "magnetic_order": "antiferromagnetic", "net_spin_moment_μB_per_formula_unit": 0.0, "largest_atomic_spin_moment_μB": 6.97}, "structure": {"cell": {"a": 13.555, "b": 13.914, "c": 14.134}, "sites": [["Gd", "8b", 0.1002, 0.1721, 0], ["Gd", "8b", 0.1037, 0.1102, 0.4496], ["Gd", "8b", 0.1838, 0.1663, 0.7175], ["Gd", "8b", 0.1867, 0.3907, 0.4904], ["Ga", "8b", 0.0912, 0.3954, 0.2266], ["Sb", "8b", 0.114, 0.4213, 0.7612], ["S", "4a", 0, 0, 0.0071], ["S", "4a", 0, 0, 0.6349], ["S", "8b", 0.0096, 0.1931, 0.8204], ["S", "8b", 0.0687, 0.2531, 0.5748], ["S", "8b", 0.0809, 0.0942, 0.252], ["S", "8b", 0.0999, 0.4095, 0.934], ["S", "8b", 0.189, 0.3021, 0.1319], ["S", "8b", 0.1977, 0.4875, 0.3142], ["S", "8b", 0.2448, 0.2331, 0.3852], ["S", "8b", 0.2477, 0.0577, 0.07]], "relaxed_in": "r²SCAN+D4", "starting_structure": "a measured one from the Crystallography Open Database", "before_relaxation": {"space_group": "Aea2", "cell": {"a": 13.573, "b": 13.896, "c": 14.098}, "sites": [["Gd", "8b", 0.101, 0.172, 0], ["Gd", "8b", 0.1039, 0.1115, 0.4466], ["Gd", "8b", 0.1817, 0.1657, 0.7164], ["Gd", "8b", 0.1859, 0.3907, 0.4893], ["Ga", "8b", 0.0923, 0.3948, 0.2267], ["Sb", "8b", 0.1127, 0.4204, 0.7597], ["S", "4a", 0, 0, 0.0077], ["S", "4a", 0, 0, 0.6365], ["S", "8b", 0.0072, 0.1948, 0.8212], ["S", "8b", 0.0677, 0.253, 0.5746], ["S", "8b", 0.0815, 0.0936, 0.2481], ["S", "8b", 0.0994, 0.41, 0.9325], ["S", "8b", 0.19, 0.3021, 0.1313], ["S", "8b", 0.1973, 0.4885, 0.314], ["S", "8b", 0.2459, 0.2342, 0.3832], ["S", "8b", 0.249, 0.0572, 0.0691]]}}, "measured": ["Measured at an unlisted temperature: a = 13.573 Å, b = 13.896 Å and c = 14.098 Å (Chen et al., Journal of the American Chemical Society, 2011; COD 4105841). The relaxed volume is 0.2% larger. In the measured cell, the relaxed fractional coordinates put every atom within 0.05 Å of its measured place."], "notes_on_the_results": {"notes": ["Relaxed Gd₄GaSbS₉: space group Aea2, 60 atoms in the primitive cell, 22.21 Å³ per atom, 5.53 g/cm³", "Neighbours: Gd1 has 7 S (6 at 2.73 to 2.86 and 1 at 3.43 Å) [1 more S at 3.73 Å]. Gd2 has 7 S (6 at 2.70 to 2.82 and 1 at 3.34 Å) [2 more S at 3.63 to 3.72 Å]. Gd3 has 8 S (6 at 2.72 to 2.85 and 2 at 3.38 to 3.60 Å). Gd4 has 7 S at 2.71 to 3.01 Å [1 more S at 3.77 Å]. Ga has 4 S (1 at 2.27, 2 at 2.29 and 1 at 2.31 Å) [GaS₄ tetrahedron, angles 106 to 113°]. Sb has 4 S at 2.45 to 2.82 Å [SbS₄, all to one side, with angles of 80 to 160°]. S1 has 4 Gd (2 at 2.75 and 2 at 2.96 Å). S2 has 2 Ga at 2.31 Å (112° apart) and 4 Gd (2 at 3.34 and 2 at 3.60 Å). S3 has 1 Ga at 2.27 Å and 2 Gd at 2.80 and 2.84 Å. S4, S9 and S10 have 4 Gd at 2.70 to 2.82 Å. S5 has 2 Sb at 2.45 and 2.65 Å and 2 Gd at 2.82 and 3.38 Å. S6 has 1 Sb at 2.46 Å and 4 Gd (3 at 2.78 to 3.01 and 1 at 3.43 Å). S7 has 1 Ga at 2.29 Å and 3 Gd (1 at 2.83, 1 at 2.86 and 1 at 2.89 Å). S8 has 1 Ga at 2.29 Å, 1 Sb at 2.82 Å and 2 Gd at 2.83 and 2.85 Å. The shortest Gd–Sb distance is 3.72 Å, Sb–Sb 3.79 Å, Ga–Ga 3.82 Å, Gd–Ga 3.83 Å and Gd–Gd 3.99 Å.", "Formation energy: −1.808 eV per atom, from ferromagnetic hcp Gd (space group P6_3/mmc), α-Ga (space group Cmce), rhombohedral Sb (space group R-3m) and orthorhombic S₈ (space group Fddd).", "Magnetism: undecided, since the lowest states are too close to rank with confidence. One has a net moment of 3.5 μB per formula unit, and the results here are for another, which is antiferromagnetic, with no net moment. Spins are opposed in all of the Gd1–Gd4 pairs at 3.99 Å and in all of the Gd2–Gd3 pairs at 4.02 Å. The pairs that S bridges at over 140° are Gd–S–Gd at 5.26 to 6.80 Å (142 to 176°), all opposed; and Gd–S–Gd at 5.44 Å (146°) and 6.66 Å (147°), all parallel. The moments within atomic spheres, whose radii are about 0.4 of each atom's shortest bond and so grow with it, are Gd1 ±6.97, Gd2 ±6.96, Gd3 ±6.97, Gd4 ±6.97 μB.", "This is the lowest state found from 70 collinear starts. On the structure relaxed from parallel spins, rougher runs with fewer k-points give the states these energies in meV per Gd, by the share of pairs that are opposed: this order (all of Gd1–Gd4 at 3.99 Å, all of Gd2–Gd3 at 4.02 Å, none of Gd1–Gd4 at 4.09 Å, none of Gd1–Gd3 at 4.15 Å, all of Gd3–Gd4 at 5.26 Å, all at 5.30 Å and all of Gd1–Gd3 at 5.42 Å), −2.0; none of Gd1–Gd4 at 3.99 Å, all of Gd2–Gd3 at 4.02 Å, all of Gd1–Gd4 at 4.09 Å, none of Gd1–Gd3 at 4.15 Å, all of Gd3–Gd4 at 5.26 Å, all at 5.30 Å and all of Gd1–Gd3 at 5.42 Å, −2.0; none of Gd1–Gd4 at 3.99 Å, none of Gd2–Gd3 at 4.02 Å, all of Gd1–Gd4 at 4.09 Å, none of Gd1–Gd3 at 4.15 Å, all of Gd3–Gd4 at 5.26 Å, all at 5.30 Å and all of Gd1–Gd3 at 5.42 Å, −2.0; parallel, 0. With the full k-points, and relaxed only where that promised a gain, this state lies 2.0 meV per Gd below parallel spins. Relaxing this order promised next to no gain, so its structure is the one to which the parallel start relaxed. The list leaves out further states, from −1.9 up.", "Band gap (r²SCAN+D4): 2.48 eV, indirect, from a point near k = (0.35, 0.02, 0) to the zone-boundary point k = (0, 0, 1). The least direct gap is 2.55 eV, at the zone-boundary point k = (0, 0, 1). Here k is in the reciprocal axes of the conventional cell."]}, "run_times": {"this_calculation": ["The learned potential PET-OMat, first guess at the structure, which DFT may not use (60 atoms): 10 s on 4 vCPUs (Intel Xeon).", "r²SCAN+D4 single point, 75 runs (spin-polarised): from 12 s (60 atoms, 4 k-points, light settings) to 4.5 min (60 atoms, 32 k-points) on 16 vCPUs, summing to 38 min.", "r²SCAN+D4 relaxation (60 atoms, 8 k-points, spin-polarised, 6 steps): 6.4 min on 16 vCPUs (Intel Xeon).", "r²SCAN+D4 single point with band energies, 3 runs (60 atoms, 32 k-points, spin-polarised): from 3.0 min (bands at 30 k-points) to 5.0 min (bands at 33 k-points) on 16 vCPUs, summing to 12 min.", "Together these used 15 vCPU-hours."]}}